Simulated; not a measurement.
{"formula": "Na2ZnAlF7", "space_group": "Imma", "property": "lattice thermal conductivity", "of": {"temperature_K": 300}, "method": {"name": "harmonic phonons by finite displacements in r²SCAN", "program": "Our DFT code for the forces and phonopy 4.13 for the interpolation, with our own scripts for the force constants and sums", "known_error": "In our tests of r²SCAN, 11 of 136 crystals with a measured structure had an imaginary mode, and in 7 crystals whose lowest mode was at 20i to 73i cm⁻¹, VASP's lay within 9 cm⁻¹ of it."}, "notes": ["Wavevectors q are in the reciprocal axes of the conventional cell. After ≡ comes the shortest equivalent one.", "The remaining notes are on the crystal's structure and ground state.", "The gap of a halide in r²SCAN is typically 25 to 35% too narrow, by our tests."], "structure": {"cell": {"a": 7.052, "b": 10.104, "c": 7.352}, "sites": [["Na", "4a", 0, 0, 0], ["Na", "4c", 0.25, 0.25, 0.25], ["Zn", "4d", 0.25, 0.25, 0.75], ["Al", "4b", 0, 0, 0.5], ["F", "4e", 0, 0.25, 0.8745], ["F", "8h", 0, 0.0829, 0.278], ["F", "16j", 0.1862, 0.112, 0.5638]], "relaxed_in": "r²SCAN", "starting_structure": "a measured one from the Crystallography Open Database"}, "values": {"conductivity_W_per_m_K": null}, "ground_state": {"method": "r²SCAN", "program": "our DFT code", "energy_above_hull_meV_per_atom": 7, "magnetic_order": "none"}, "notes_on_the_results": {"notes": ["No conductivity was calculated, since the Boltzmann equation needs every phonon to be real.", "There are imaginary modes at 3 of the 5 wavevectors that were calculated. The lowest calculated mode is 24i cm⁻¹ at the zone-boundary point q = (0, 0, 1) ≡ (0, 1, 0). It has 71% of its kinetic energy on F, 17% on Na and 12% on Al. So the crystal would probably distort at 0 K, unless zero-point motion prevents it. Heat can make such a structure stable, which harmonic phonons can't show."]}, "run_times": {"this_property": ["Our DFT code, r²SCAN single point (22 atoms, 4×4×4 k-mesh): 14 s on 4 vCPUs (AMD EPYC).", "Our DFT code, r²SCAN single point, 92 runs: from 6 s (22 atoms, 4×4×4 k-mesh) to 24 s (44 atoms, 32 k-points) on 16 vCPUs (AMD EPYC), summing to 25 min.", "Our DFT code, r²SCAN DFPT permittivity and Born charges with their ground state (22 atoms, 45 k-points, further k-points of its own for the field's response): 16 s on 16 vCPUs (AMD EPYC).", "phonopy, phonon spectrum and thermal properties from given force constants (22 atoms): 7 s on 4 vCPUs (AMD EPYC).", "phonopy, phonon density of states from given force constants (22 atoms): 5 s on 4 vCPUs (AMD EPYC).", "Together these used 6.8 vCPU-hours."]}}